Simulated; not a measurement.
{"formula": "Mg4HgS5", "space_group": "R3m", "property": "Pockels effect", "method": {"name": "r²SCAN perturbation theory for χ⁽²⁾, the Raman tensors, the Born charges and the vibrations at Γ, in a clamped cell at 0 K and at low optical frequency", "program": "The DFT code, with our own scripts for combining those by Veithen, Gonze and Ghosez's formula", "known_error": "In our tests on ten bulk crystals with gaps over 1.5 eV in r²SCAN, a main entry was typically 16% from the measured one and 0.6 to 1.3 times it, but three or four times off against films of AlN and GaN, and other entries were rougher."}, "notes": ["r is in Voigt's notation, with x along a and z along c. Symmetry gives the entries that aren't listed, and all change sign in the inverted crystal.", "Each largest value is over all polarisations of the light and directions of the field. The field's sense, which isn't given, is the one that makes r positive, and its parts' signs follow that.", "A field E changes the refractive index n by −n³rE/2.", "The tests that give the known error had no compound of Hg.", "The values leave out spin–orbit coupling.", "The remaining notes are on the crystal's structure and ground state.", "The gap in r²SCAN is typically 20 to 30% too narrow, by our tests."], "caution": "Some of these results are doubtful; see the notes after them.", "values": {"largest_r_pm_per_V": 5.72, "largest_n3r_pm_per_V": 55.3, "largest_n3r_over_the_permittivity_along_the_field_pm_per_V": 6.45, "of_the_largest_r": {"light_polarised": "at θ = 71° from z and φ = −30° from x", "field": "at θ = 76° from z and φ = −30° from x", "electrons_part_pm_per_V": 2.32, "ions_part_pm_per_V": 3.4, "clamped_permittivity_along_the_field": 8.62, "vibrations_that_give_most": [{"frequency_cm-1": 27, "part_pm_per_V": 2.47, "kinetic_energy": "46% on Hg, 32% on S and 22% on Mg"}, {"frequency_cm-1": 205, "part_pm_per_V": 0.82, "kinetic_energy": "90% on S"}]}, "r_pm_per_V": {"r22": -4.76, "r51": -2.11, "r13": -1.6, "r33": 0.42}, "electrons_parts_pm_per_V": {"r22": -2.0, "r51": -0.77, "r13": -0.72, "r33": 1.0}, "ions_parts_pm_per_V": {"r22": -2.75, "r51": -1.35, "r13": -0.89, "r33": -0.58}, "refractive_indices_for_light_polarised": {"across c": 2.137, "along c": 2.068}}, "structure": {"cell": {"a": 4.044, "c": 49.432}, "sites": [["Mg", "3a", 0, 0, 0], ["Mg", "3a", 0, 0, 0.1969], ["Mg", "3a", 0, 0, 0.3988], ["Mg", "3a", 0, 0, 0.7978], ["Hg", "3a", 0, 0, 0.597], ["S", "3a", 0, 0, 0.1472], ["S", "3a", 0, 0, 0.3492], ["S", "3a", 0, 0, 0.5454], ["S", "3a", 0, 0, 0.7482], ["S", "3a", 0, 0, 0.9505]], "relaxed_in": "r²SCAN", "starting_structure": "a calculated one from the Alexandria database"}, "ground_state": {"method": "r²SCAN", "program": "dft", "energy_above_hull_meV_per_atom": 38, "magnetic_order": "none"}, "notes_on_the_results": {"notes": ["The electrons' response keeps r²SCAN's own gap, which is about 1.7 eV on its k-mesh, though a mesh can miss the band edges. The cell is clamped, as above its acoustic resonances, so the part that a piezoelectric strain adds is left out.", "An error of 0.06 eV/Å² in the force constants could change the largest r by up to about 1.21 pm/V.", "The product n³r is largest for about the same light and field as r.", "The ratio of n³r to the clamped permittivity along the field is largest for about the same light and field as r."]}, "run_times": {"this_property": ["r²SCAN DFPT Raman tensors and χ⁽²⁾ with their ground state (10 atoms, 49 k-points, 392-point k-mesh for the density and further k-points of its own for the field's response): 3.3 min on 16 vCPUs (AMD EPYC).", "r²SCAN DFPT Γ-point phonons, permittivity and Born charges with their ground state (10 atoms, 100 k-points, further k-points of its own for the field's response): 55 s on 16 vCPUs (AMD EPYC).", "Together these used 68 vCPU-minutes."]}}